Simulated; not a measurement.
{"formula": "LaMg6Sn2", "space_group": "P4/mmm", "property": "optical response and colour of a metal", "method": {"name": "r²SCAN", "program": "dft", "known_error": "In our tests on 21 metals, its reflectance near 633 nm missed the measured one by 4 percentage points in the median, but by 19 to 28 in copper, TiN and AuAl₂, and in an earlier test by 38 in VN."}, "notes": ["The spectrum is that of independent particles, without local fields or spin–orbit coupling. The free electrons' damping isn't calculated, but taken as 0.1 eV. The transitions between bands are smeared by 0.1 eV, and their lifetimes, which would smooth peaks and dips, are left out.", "A reflectance is a flat surface's at normal incidence, and the colour is that of its mirror reflection in daylight. They and ε are means over polarisations. The film is free-standing and has that mean ε, and the sunlight is AM1.5G. The sphere is far smaller than the wavelength, and a value for a range is a mean over photon energy.", "r²SCAN misplaces the f levels of La, so the transitions from or to them are unreliable.", "The lowest plasmon is taken as the first energy at which ε₁ rises through zero with an ε₂ under 2, or under 5 if that zero is sharp. The strongest peak of energy loss can lie far higher. Over 8 eV ε₁ often grazes zero, so the plasmon can be many eV wide, and another zero could have counted. Its energy hasn't been tested against measurement."], "structure": {"cell": {"a": 4.528, "c": 10.937}, "sites": [["La", "1a", 0, 0, 0], ["Mg", "1b", 0, 0, 0.5], ["Mg", "1d", 0.5, 0.5, 0.5], ["Mg", "4i", 0, 0.5, 0.2957], ["Sn", "2h", 0.5, 0.5, 0.1308]], "relaxed_in": "r²SCAN", "starting_structure": "a calculated one from the Alexandria database"}, "values": {"unscreened_plasma_energy_of_free_electrons_eV": 4.15, "least_unscreened_plasma_energy_over_polarisations_eV": 3.92, "polarisation_of_plasmon_and_onset": "along c", "lowest_plasmon_eV": 11.88, "interband_onset_eV": null, "reflectance_percent": {"450 nm": 68, "550 nm": 68, "633 nm": 69, "650 nm": 69}, "permittivity_at_633_nm": {"ε1": -14, "ε2": 25}, "interband_ε2": {"0.5 eV": 76, "0.75 eV": 65, "1 eV": 48, "1.25 eV": 36, "1.5 eV": 36, "2 eV": 24, "3 eV": 11, "5 eV": 3.9}, "plasmonic_quality_−ε1/ε2_at_633_nm": 0.56, "colour_CIELAB": {"L*": 86, "a*": 0, "b*": 0, "C*": 0}, "sunlight_absorbed_by_an_opaque_piece_percent": 31, "daylight_through_a_10_nm_film_percent": 19, "width_of_hyperbolic_range_eV": 0.0, "absorption_of_a_small_sphere_in_water_um2_per_um3": {"400 to 700 nm": 13, "700 to 1350 nm": 3.7}, "mean_interband_ε2_from_800_to_2500_nm": 50}, "ground_state": {"method": "r²SCAN", "program": "dft", "energy_above_hull_meV_per_atom": 48, "magnetic_order": "none"}, "notes_on_the_results": {"notes": ["The free electrons' plasma energy is 4.15 eV (3.9 across c and 4.6 along c). The plasmon is given for light polarised along c, where the crystal conducts best. With the transitions between bands, the lowest plasmon lies at 11.88 eV, where that polarisation's ε₁ rises through zero and ε₂, with the free electrons' part, is 0.17.", "For light polarised along c, the ε₂ of the transitions between bands is already over 1 at 0.3 eV, the lowest energy that is looked at, so no onset is given. A clear window, in which it stays under 1 just above the plasmon, is looked for only where the plasmon lies under 5 eV.", "At 633 nm, depending on the polarisation, it reflects 67% across c and 73% along c, a contrast of 7 points by the unrounded values.", "The absorption of a small sphere of it in water has no strong, clear peak between 0.5 and 5 eV, but rises to 138 μm² per μm³ by 5 eV. The sphere's plasmon needs ε₁ near −3.5 and a small ε₂."]}, "run_times": {"this_property": ["r²SCAN single point with independent-particle optics (9 atoms, 256 k-points, 128-point k-mesh for the optics, 126 bands, k·p interpolation between the k-points): 1.7 min on 4 vCPUs (AMD EPYC)."]}}